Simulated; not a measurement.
{"material": "amorphous SiO₂/largely crystalline HfO₂ with an oxide layer of 75% Ge and 25% Ti", "family": "dipole layers between amorphous silica and largely crystalline hafnia", "design": {"dopant": "Ge", "codopant": "Ti", "share": 25}, "added_cations_1e14_per_cm2": {"Ge": 5.44, "Ti": 1.81}, "method": "Learned potentials made this structure. NEP89 quenched the two films, and PET-MAD relaxed them, and then, with every mass set to 25 u, melted the middle of the stack at 5000 K, held it at 3200 K for 4.5 ps, cooled it to 1400 K in 9 ps and then to 100 K, and relaxed it. r²SCAN at 500 eV (PAW, Γ point, dipole correction) then relaxed it for up to 12 steps, towards 0.12 eV/Å. Atoms tagged 0 stayed where the potentials put them, and those tagged 2 moved as one body. The undoped stacks' and crystalline oxides' values were calculated beforehand in the DFT code, with the same PAW files. A threshold shift is the vacuum step of a blank, which is the same stack with a layer of HfO₂, less this stack's.", "check_against_measurements": "This method missed its check: for six elements, differences between mean shifts were 0.32 V off, where 0.25 was allowed and predicting no change gives 0.44. That supports a large change's direction, and not its size. The other quantities are unchecked. No measured shift was compared for Ge. Measured with Ti alone, in other stacks: about +0.25 V for 1 nm of its oxide (Maeng et al., Applied Physics Letters 96, 082905, 2010).", "limits": "There is no silicon channel, gate metal or fixed charge, and the layer was put at the interface by hand. The potentials have no explicit long-range electrostatics. PET-MAD's energies favour large dipoles more than r²SCAN's do, so it probably exaggerates differences between layers. The slab's free faces can set its gap. The melt's height is fixed by an assumed volume for each oxide, which the added thickness mostly repeats.", "note": "This is one small glass. Its step scatters from glass to glass by 0.6 to 1.2 V, depending on the layer, so only the mean of many is a prediction. A state's shares are as the DFT code divides it among the atoms, and another division would give other shares.", "zero_of_the_shifts": "The blank only adds HfO₂ to HfO₂, which should shift nothing, yet its vacuum step lies 0.26 ± 0.05 V from that of the stack with no layer, for an unknown cause. So the zero of these shifts is unsure by about that much, and those from the blank were mostly more negative than the measured ones. This layer's mean shift is negative from the blank and positive from the stack with no layer, so the calculation doesn't show which way it moves a threshold.", "threshold_shift_of_all_cells_V": {"mean": -0.03, "standard_error": 0.064, "cells": 124, "mean_from_the_stack_with_no_layer": 0.237}, "r2SCAN": {"vacuum_step_hafnia_less_silica_eV": -1.101, "slab_gap_eV": 3.651, "highest_filled_state_shares": {"Si": 0.0, "O": 0.95, "Hf": 0.04, "Ge": 0.0, "Ti": 0.0}, "lowest_empty_state_shares": {"Si": 0.0, "O": 0.22, "Hf": 0.08, "Ge": 0.01, "Ti": 0.69}, "threshold_shift_V": -0.439, "largest_force_left_eV_per_angstrom": 0.03, "dopants": {"Ge": {"effective_coordination_number": 4.07, "oxygen_bond_angstrom": 1.756, "share_of_its_oxygens_on_Si": 0.43, "share_of_its_oxygens_on_Hf": 0.33}, "Ti": {"effective_coordination_number": 4.48, "oxygen_bond_angstrom": 1.866, "share_of_its_oxygens_on_Si": 0.22, "share_of_its_oxygens_on_Hf": 0.56}}, "Si_O_Si_bridges": 41, "oxygens_on_one_Si": 14, "O_O_bonds": 0}, "structure_from_the_learned_potentials": {"cell_angstrom": [10.5, 10.5, 30.0], "elements": "Si O Si O O O O Si Si Si O Si Si O O O O O Si O O O Si Si O O Si O O Si Si O Si O O O O O Si O O Si O O O O O Si Si O O O O Si Si O O O O O O Si Si O O O O Si O Si O O O Hf Hf O Hf Hf O Hf Hf O O O O O O O O O Hf Hf Hf O O O O O O O Hf Hf Hf Hf O O O O Hf O O O Hf O O Hf O O O O O Hf O O O O O Hf O O O O Hf O Hf Hf Hf Hf O O O O O Hf Ge O O O O O O Ge O O Ge Ti O O O O O O Ge Ti O Ge O Ge", "tags": "111110010000110110011101010101100001001110000101001011000001110010111011222111211211211111222111121211121212111112122212112122121112111112111221111111111111111111111111", "positions_angstrom": [[7.001, 7.117, 10.142], [0.122, 3.283, 17.643], [8.836, 3.746, 11.132], [3.829, 2.685, 12.476], [7.197, 0.386, 10.148], [4.228, 0.771, 6.401], [3.615, 0.023, 8.756], [9.945, 6.582, 10.47], [8.544, 1.323, 6.517], [1.654, 8.799, 7.021], [7.317, 7.693, 6.498], [6.32, 3.353, 6.553], [5.649, 6.414, 12.695], [7.629, 3.797, 10.017], [10.498, 6.438, 8.942], [6.048, 6.237, 11.134], [9.881, 2.582, 10.673], [3.289, 8.769, 6.852], [4.272, 9.977, 7.371], [6.183, 8.534, 10.224], [0.276, 1.164, 12.613], [8.529, 7.377, 10.61], [1.027, 1.058, 6.232], [6.145, 3.301, 9.555], [3.034, 5.487, 8.418], [5.694, 2.337, 10.738], [7.544, 6.204, 7.141], [10.014, 9.09, 13.143], [8.376, 9.32, 8.381], [3.621, 4.283, 12.764], [6.206, 6.345, 17.432], [3.107, 3.1, 7.527], [0.102, 6.146, 7.363], [7.594, 2.522, 5.968], [7.888, 10.376, 6.101], [6.135, 6.653, 15.852], [9.104, 5.886, 6.834], [1.35, 9.315, 8.563], [5.057, 1.698, 12.039], [9.765, 0.039, 10.316], [0.509, 7.336, 11.436], [2.081, 4.222, 8.062], [1.308, 1.248, 7.838], [0.946, 4.78, 7.055], [2.177, 1.953, 5.454], [0.891, 8.275, 16.286], [8.712, 1.345, 8.162], [6.309, 9.896, 11.083], [7.343, 9.203, 7.101], [6.665, 4.953, 6.561], [6.05, 1.625, 13.333], [1.139, 9.95, 5.974], [4.901, 0.125, 11.552], [3.404, 4.747, 9.862], [8.544, 0.18, 9.285], [5.803, 9.532, 7.493], [6.145, 2.661, 8.032], [0.892, 7.412, 6.713], [7.179, 6.339, 8.72], [2.429, 4.43, 13.85], [9.694, 5.101, 11.036], [0.164, 1.211, 11.002], [2.012, 0.276, 8.949], [4.918, 3.121, 5.716], [3.248, 5.147, 11.426], [10.025, 1.533, 5.872], [1.648, 0.906, 10.391], [0.602, 7.887, 12.96], [4.952, 4.386, 9.586], [3.613, 2.255, 6.227], [2.054, 3.756, 9.65], [7.132, 9.661, 12.484], [2.145, 9.448, 22.697], [9.151, 7.777, 23.827], [0.412, 5.34, 22.219], [0.396, 3.329, 21.277], [9.115, 2.462, 21.662], [9.512, 1.937, 16.571], [9.161, 4.351, 22.724], [3.815, 5.002, 18.491], [5.796, 7.483, 20.006], [7.402, 6.532, 23.955], [6.016, 4.719, 17.72], [7.35, 0.922, 21.437], [5.65, 1.385, 23.401], [0.711, 5.466, 16.197], [7.154, 8.89, 20.272], [2.08, 8.558, 13.225], [0.553, 0.849, 17.712], [4.221, 2.995, 18.302], [3.892, 0.05, 23.234], [7.394, 0.049, 23.246], [5.649, 7.786, 23.82], [4.081, 8.785, 20.182], [3.968, 6.017, 20.304], [2.255, 1.433, 19.64], [2.132, 9.467, 18.683], [3.904, 8.972, 24.537], [2.161, 6.481, 18.451], [9.152, 1.381, 23.417], [0.339, 10.419, 19.607], [2.153, 2.503, 17.928], [3.973, 0.168, 19.326], [3.912, 5.344, 22.217], [3.94, 3.396, 21.198], [2.151, 1.385, 23.399], [5.207, 9.842, 17.858], [2.14, 6.878, 22.02], [6.174, 2.6, 17.522], [4.036, 0.832, 21.347], [0.455, 8.464, 20.329], [10.487, 5.814, 20.194], [2.168, 2.445, 21.612], [5.662, 4.358, 22.714], [7.387, 6.14, 20.368], [0.391, 0.047, 23.244], [5.642, 6.877, 22.015], [3.902, 6.53, 23.958], [9.179, 9.449, 18.907], [0.397, 8.967, 24.546], [9.283, 1.363, 19.879], [7.639, 0.245, 19.476], [7.391, 8.97, 24.546], [3.197, 0.82, 17.161], [2.161, 4.355, 22.716], [0.402, 6.526, 23.964], [7.4, 3.426, 21.129], [7.417, 5.342, 22.217], [2.084, 4.07, 19.215], [5.374, 1.625, 16.059], [10.052, 3.026, 14.932], [5.651, 9.45, 22.685], [1.694, 9.982, 16.652], [8.662, 8.148, 15.478], [0.544, 5.224, 18.343], [8.993, 7.454, 19.729], [5.672, 2.425, 21.627], [2.148, 7.78, 23.826], [5.824, 1.417, 19.407], [7.841, 1.297, 17.672], [0.6, 0.753, 21.429], [9.155, 6.874, 22.019], [9.145, 9.444, 22.7], [2.305, 7.714, 20.019], [3.411, 8.076, 14.233], [8.487, 0.705, 14.457], [8.662, 5.564, 15.204], [0.382, 0.47, 15.352], [4.68, 7.676, 13.1], [3.188, 6.734, 15.316], [6.053, 9.735, 15.074], [4.88, 10.444, 16.248], [7.745, 3.105, 16.007], [5.008, 5.015, 13.255], [2.239, 5.263, 15.368], [8.572, 3.838, 14.514], [3.466, 9.489, 15.407], [4.817, 6.833, 18.14], [9.739, 6.72, 17.89], [7.114, 6.749, 13.29], [2.918, 4.273, 16.657], [7.235, 7.246, 18.263], [6.889, 0.186, 13.884], [10.159, 7.068, 15.902], [0.324, 6.786, 14.089], [7.572, 6.941, 14.925], [8.309, 3.609, 12.67], [10.069, 0.166, 13.828]]}, "structure_after_r2SCAN": {"cell_angstrom": [10.5, 10.5, 30.0], "elements": "Si O Si O O O O Si Si Si O Si Si O O O O O Si O O O Si Si O O Si O O Si Si O Si O O O O O Si O O Si O O O O O Si Si O O O O Si Si O O O O O O Si Si O O O O Si O Si O O O Hf Hf O Hf Hf O Hf Hf O O O O O O O O O Hf Hf Hf O O O O O O O Hf Hf Hf Hf O O O O Hf O O O Hf O O Hf O O O O O Hf O O O O O Hf O O O O Hf O Hf Hf Hf Hf O O O O O Hf Ge O O O O O O Ge O O Ge Ti O O O O O O Ge Ti O Ge O Ge", "tags": "111110010000110110011101010101100001001110000101001011000001110010111011222111211211211111222111121211121212111112122212112122121112111112111221111111111111111111111111", "positions_angstrom": [[7.061, 7.062, 10.155], [0.418, 2.858, 17.583], [8.855, 3.661, 11.147], [3.914, 2.515, 12.471], [7.2, 0.336, 10.147], [4.228, 0.771, 6.401], [3.615, 0.023, 8.756], [9.974, 6.503, 10.475], [8.544, 1.323, 6.517], [1.654, 8.799, 7.021], [7.317, 7.693, 6.498], [6.32, 3.353, 6.553], [5.809, 6.209, 12.692], [7.65, 3.73, 10.029], [10.498, 6.438, 8.942], [6.172, 6.113, 11.126], [9.92, 2.516, 10.702], [3.289, 8.769, 6.852], [4.272, 9.977, 7.371], [6.201, 8.444, 10.201], [0.319, 0.985, 12.61], [8.584, 7.339, 10.623], [1.027, 1.058, 6.232], [6.16, 3.258, 9.567], [3.034, 5.487, 8.418], [5.734, 2.268, 10.737], [7.544, 6.204, 7.141], [10.136, 8.849, 13.123], [8.376, 9.32, 8.381], [3.733, 4.116, 12.722], [6.452, 5.933, 17.392], [3.107, 3.1, 7.527], [0.102, 6.146, 7.363], [7.594, 2.522, 5.968], [7.888, 10.376, 6.101], [6.337, 6.274, 15.822], [9.104, 5.886, 6.834], [1.35, 9.315, 8.563], [5.157, 1.566, 12.036], [9.774, 0.0, 10.298], [0.611, 7.156, 11.421], [2.081, 4.222, 8.062], [1.308, 1.248, 7.838], [0.946, 4.78, 7.055], [2.177, 1.953, 5.454], [1.111, 7.888, 16.283], [8.712, 1.345, 8.162], [6.36, 9.792, 11.062], [7.343, 9.203, 7.101], [6.665, 4.953, 6.561], [6.172, 1.439, 13.316], [1.139, 9.95, 5.974], [4.962, 0.009, 11.542], [3.414, 4.713, 9.854], [8.544, 0.18, 9.285], [5.803, 9.532, 7.493], [6.145, 2.661, 8.032], [0.892, 7.412, 6.713], [7.179, 6.339, 8.72], [2.542, 4.205, 13.805], [9.68, 5.03, 11.03], [0.186, 1.139, 11.012], [2.012, 0.276, 8.949], [4.918, 3.121, 5.716], [3.313, 5.042, 11.438], [10.025, 1.533, 5.872], [1.67, 0.889, 10.395], [0.716, 7.639, 12.962], [4.955, 4.333, 9.581], [3.613, 2.255, 6.227], [2.045, 3.752, 9.644], [7.229, 9.511, 12.416], [2.46, 8.893, 22.641], [9.466, 7.221, 23.771], [0.727, 4.785, 22.163], [0.712, 2.789, 21.224], [9.433, 1.917, 21.619], [9.764, 1.55, 16.549], [9.476, 3.795, 22.668], [4.098, 4.569, 18.428], [6.098, 6.982, 19.983], [7.717, 5.976, 23.899], [6.268, 4.31, 17.68], [7.667, 0.388, 21.386], [5.964, 0.829, 23.345], [0.913, 5.092, 16.142], [7.426, 8.406, 20.234], [2.207, 8.266, 13.24], [0.815, 0.422, 17.687], [4.494, 2.562, 18.222], [4.207, -0.506, 23.178], [7.708, -0.507, 23.19], [5.964, 7.23, 23.764], [4.359, 8.281, 20.147], [4.266, 5.509, 20.258], [2.563, 0.967, 19.593], [2.413, 9.011, 18.628], [4.219, 8.416, 24.481], [2.444, 6.029, 18.392], [9.467, 0.825, 23.361], [0.62, 9.92, 19.551], [2.448, 2.064, 17.905], [4.24, -0.345, 19.293], [4.227, 4.788, 22.161], [4.253, 2.858, 21.144], [2.466, 0.829, 23.343], [5.48, 9.407, 17.809], [2.455, 6.322, 21.964], [6.454, 2.19, 17.519], [4.33, 0.293, 21.301], [0.75, 7.962, 20.286], [10.792, 5.302, 20.146], [2.485, 1.904, 21.572], [5.977, 3.802, 22.658], [7.702, 5.627, 20.315], [0.706, -0.509, 23.188], [5.957, 6.322, 21.959], [4.216, 5.974, 23.902], [9.457, 8.956, 18.876], [0.712, 8.411, 24.49], [9.58, 0.861, 19.82], [7.921, -0.239, 19.412], [7.706, 8.414, 24.49], [3.469, 0.387, 17.098], [2.476, 3.799, 22.66], [0.717, 5.97, 23.908], [7.718, 2.891, 21.066], [7.732, 4.786, 22.161], [2.376, 3.627, 19.164], [5.677, 1.222, 16.047], [10.235, 2.678, 14.896], [5.965, 8.894, 22.629], [1.915, 9.589, 16.597], [8.855, 7.806, 15.534], [0.828, 4.775, 18.292], [9.283, 6.964, 19.706], [5.986, 1.883, 21.568], [2.463, 7.225, 23.77], [6.1, 0.965, 19.389], [8.123, 0.874, 17.648], [0.905, 0.218, 21.376], [9.469, 6.318, 21.963], [9.46, 8.889, 22.644], [2.597, 7.215, 19.982], [3.553, 7.756, 14.212], [8.604, 0.455, 14.43], [8.841, 5.231, 15.196], [0.536, 0.113, 15.323], [4.835, 7.46, 13.081], [3.397, 6.404, 15.291], [6.22, 9.405, 14.994], [5.087, 10.067, 16.233], [7.991, 2.759, 16.061], [5.144, 4.804, 13.202], [2.46, 4.93, 15.371], [8.746, 3.497, 14.534], [3.659, 9.139, 15.37], [5.071, 6.417, 18.111], [10.002, 6.269, 17.878], [7.282, 6.516, 13.284], [3.162, 3.893, 16.599], [7.503, 6.791, 18.23], [6.991, -0.027, 13.86], [10.349, 6.702, 15.906], [0.427, 6.52, 14.064], [7.769, 6.627, 14.915], [8.37, 3.443, 12.685], [10.182, -0.081, 13.8]]}, "run_times": ["melt and quench of 2 cells with the learned potential PET-MAD, 64 runs (168 atoms): 2,478 to 6,967 s each on 4 vCPUs (AMD EPYC, Intel Xeon).", "r²SCAN relaxation, 127 runs (168 atoms): 91 to 1,007 s each on 16 vCPUs (AMD EPYC, Intel Xeon).", "HSE06 single point, 4 runs (168 atoms): 656 to 1,028 s each on 16 vCPUs (AMD EPYC, Intel Xeon)."]}